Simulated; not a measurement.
{"formula": "Mg2WIr5B2", "space_group": "P4/mbm", "property": "plasma frequency and Fermi velocity", "method": {"name": "r²SCAN", "program": "The DFT code and BoltzTraP2 26.3.1", "known_error": "In our tests on 28 metals, its plasma frequencies missed the measured ones by 13% in the median and were mostly too high, most of all in the magnets Fe and FeSn, at 1.7 and 2.6 times the measured."}, "notes": ["BoltzTraP2 interpolated the bands from 220 irreducible k-points. The sums over the Fermi surface are at 300 K, without spin–orbit coupling. The plasma frequency is Drude's, unscreened. All electrons are taken to have one mean free path λ, which isn't calculated. Correlations that make electrons heavier are left out."], "values": {"plasma_frequency_eV": 3.56, "rms_fermi_velocity_1e5_m_per_s": 6.14, "resistivity_times_mean_free_path_1e-16_ohm_m2": 24.6, "lowest_plasma_frequency_eV": 2.84, "highest_plasma_frequency_eV": 4.68, "resistivity_times_mean_free_path_along_best_axis_1e-16_ohm_m2": 12.8, "resistivity_times_mean_free_path_along_worst_axis_1e-16_ohm_m2": 45.5}, "structure": {"cell": {"a": 9.613, "c": 2.899}, "sites": [["Mg", "4g", 0.1778, 0.6778, 0], ["W", "2a", 0, 0, 0], ["Ir", "2c", 0, 0.5, 0.5], ["Ir", "8j", 0.0715, 0.2209, 0.5], ["B", "4g", 0.379, 0.879, 0]], "relaxed_in": "r²SCAN", "starting_structure": "a calculated one from the Alexandria database"}, "ground_state": {"method": "r²SCAN", "program": "dft", "energy_above_hull_meV_per_atom": 26, "magnetic_order": "none"}, "notes_on_the_results": {"notes": ["The plasma frequency is 2.84 eV in the ab plane and 4.68 along c, with a root mean square of 3.56. On their own k-mesh, these sums have 0.17 states per eV and atom at the Fermi level.", "The resistivity times λ is 45.5 × 10⁻¹⁶ Ω m² in the ab plane and 12.8 along c, with a harmonic mean of 24.6."]}, "run_times": {"this_property": ["r²SCAN single point with band energies, 5 runs (20 atoms, 162 k-points): from 9 s (bands at 45 k-points) to 61 s (bands at 320 k-points) on 16 vCPUs (Intel Xeon), summing to 2.9 min.", "BoltzTraP2, band interpolation and Boltzmann transport, 3 runs (20 atoms, 11 bands): from 5 s (45 irreducible k-points) to 6 s (96 irreducible k-points) on 4 vCPUs (Intel Xeon), summing to 16 s.", "Together these used 47 vCPU-minutes."]}}